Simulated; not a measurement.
{"formula": "Ba2MgSeO6", "space_group": "Fm-3m", "property": "Seebeck coefficient against doping and temperature", "of": {"carriers": "electrons"}, "method": {"name": "Boltzmann equation at a constant relaxation time, on HSE06's bands with spin–orbit coupling, as our own script fitted them to its levels and r²SCAN's", "program": "The DFT code and BoltzTraP2 26.3.1", "known_error": "In our only tests with gaps over 1 eV in r²SCAN, on three oxides and TiCoSb, whose gaps reach 2.2 eV, it fell short of all 14 measured coefficients, typically by a third."}, "notes": ["BoltzTraP2 interpolated the bands from 69 k-points that symmetry leaves distinct, and misses further points near the edges by about 1 meV.", "Each mass is that of one parabolic band with as many electrons and the same conductivity or Seebeck coefficient.", "While one sign of carrier conducts, the coefficient depends on how the relaxation time changes with energy, and not on its length. The second set of values has scattering in proportion to the density of states, which in doped crystals missed measurements by more, nearly always falling short, and sometimes had the wrong sign.", "The highest power factor is sought among the dopings of 10¹⁷ to 10²¹ per cm³ that give the coefficient the carriers' own sign, and leave the Fermi level within 0.5 eV of the gap.", "Doping only moves the Fermi level in the static crystal's bands, which is crude at 10²¹ per cm³. Phonon drag and polarons are left out, and whether the crystal can be so doped or so heated isn't calculated.", "The remaining notes are on the crystal's structure and ground state.", "The gap in r²SCAN is typically 20 to 30% too narrow, by our tests."], "caution": "Some of these results are doubtful; see the notes after them.", "structure": {"cell": {"a": 7.967}, "sites": [["Ba", "8c", 0.25, 0.25, 0.25], ["Mg", "4a", 0, 0, 0], ["Se", "4b", 0.5, 0.5, 0.5], ["O", "24e", 0.2701, 0, 0]], "relaxed_in": "r²SCAN", "starting_structure": "a calculated one from the Alexandria database"}, "values": {"net_doping_per_cm3": [1e+18, 1e+19, 1e+20, 1e+21], "seebeck_coefficient_microvolt_per_K": {"300 K": [-356, -171, -49, null], "600 K": [-447, -254, -94, null], "900 K": [-501, -306, -131, null]}, "seebeck_coefficient_with_scattering_by_density_of_states_microvolt_per_K": {"300 K": [-306, -130, -28, null], "600 K": [-396, -206, -59, null], "900 K": [-448, -254, -88, null]}, "conductivity_over_relaxation_time_1e18_per_ohm_m_s": {"300 K": [0.08, 0.79, 7.2, null], "600 K": [0.077, 0.76, 7.1, null], "900 K": [0.074, 0.73, 6.9, null]}, "fermi_level_above_the_conduction_band_bottom_eV": {"300 K": [-0.04, 0.04, 0.21, null], "600 K": [-0.14, -0.01, 0.2, null], "900 K": [-0.26, -0.07, 0.18, null]}, "conductivity_mass_in_electron_masses": {"300 K": [0.35, 0.36, 0.39, null], "600 K": [0.37, 0.37, 0.4, null], "900 K": [0.38, 0.38, 0.41, null]}, "seebeck_mass_in_electron_masses": {"300 K": [0.34, 0.35, 0.36, null], "600 K": [0.35, 0.35, 0.36, null], "900 K": [0.35, 0.36, 0.36, null]}, "highest_power_factor_over_relaxation_time_1e10_W_per_m_K2_s": {"300 K": 2.4, "600 K": 6.6, "900 K": 12}, "doping_at_that_power_factor_per_cm3": {"300 K": 2e+19, "600 K": 5e+19, "900 K": 9e+19}, "seebeck_coefficient_at_that_power_factor_microvolt_per_K": {"300 K": -132, "600 K": -132, "900 K": -136}, "gap_of_these_bands_eV": 2.64}, "ground_state": {"method": "r²SCAN", "program": "dft", "energy_above_hull_meV_per_atom": 36, "magnetic_order": "none"}, "notes_on_the_results": {"notes": ["The bands are r²SCAN's, corrected by a fit to HSE06's own levels at 38 k-points. Near the edges the fit misses a point that is left out of it by about 1 meV, on average.", "The bands have a gap of 2.64 eV, against a gap of 1.52 eV in r²SCAN with spin–orbit coupling.", "Within 0.3 eV of their bottom, the conduction bands have minima at Γ (one valley).", "A null Seebeck coefficient at one doping is where the Fermi level would lie over 0.5 eV beyond the gap, which wasn't calculated."]}, "run_times": {"this_property": ["r²SCAN+SOC single point with band energies, 3 runs (10 atoms, 4×4×4 k-mesh): from 8 s (bands at 8 k-points) to 16 s (bands at 20 k-points) on 4 vCPUs (AMD EPYC), summing to 34 s.", "r²SCAN+SOC single point with band energies (10 atoms, 4×4×4 k-mesh, bands at 67 k-points): 10 s on 16 vCPUs (AMD EPYC).", "Gaussian-process model of a hybrid's correction to the bands, 3 runs: 1 s each on 4 vCPUs (AMD EPYC), summing to 3 s.", "HSE06+SOC single point with band energies, 2 runs (10 atoms, 4×4×4 k-mesh, light settings): 51 s (bands at 18 k-points) and 65 s (bands at 12 k-points) on 16 vCPUs (AMD EPYC).", "BoltzTraP2, band interpolation and Boltzmann transport (10 atoms, 7 bands, 69 irreducible k-points): 5 s on 4 vCPUs (AMD EPYC).", "BoltzTraP2, band interpolation and search for valleys (10 atoms, 7 bands, 69 irreducible k-points): 3 s on 4 vCPUs (AMD EPYC).", "Together these used 37 vCPU-minutes."]}}